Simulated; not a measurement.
{"material": "A free film of non-polar orthorhombic (Pbcn) HfO2 with (010) faces, 8 layers of cations thick, at its crystal's own lattice, bare", "series": ["A free film of HfO2 with faces that come from the fluorite cube's {100}, 8 layers of cations thick, at its crystal's own lattice, bare. What changes is the phase and its face.", "A free film of non-polar orthorhombic (Pbcn) HfO2 with (010) faces, at its crystal's own lattice, bare. What changes is the thickness.", "A free film of a compound in the phase non-polar orthorhombic (Pbcn) with (010) faces, 8 layers of cations thick, at its crystal's own lattice, bare. What changes is the compound."], "method": "Plane-wave PAW DFT in VASP 6.6.1, with static nuclei and a 600 eV cutoff, on a neutral periodic film of Hf16O32 with 14 Å of vacuum and a dipole correction. It was cut from the crystal's r²SCAN+rVV10 structure (indexed on a cell of 4.899, 5.708 and 5.204 Å at 90.0°, 90.0° and 90.0°), with a face of 4.899 × 5.204 Å at 90.0°. Energies are on a 2×2 k-mesh that is shifted off Γ. Levels are on a 2×2 one with Γ, which can miss a band's edge, and so are HSE06's energies, as differences from r²SCAN+rVV10's. One-shot HSE06 is HSE06's energy and levels on r²SCAN+rVV10's orbitals, without self-consistency. There is no vibrational energy, substrate or electrode. The learned potential PET-MAD, with an electrostatic term of ours, relaxed 346 arrangements of a face on 2 cuts between the layers of cations, with the inside held, and then 10 whole films. It also relaxed 2 starts made from the forms that like films take at another thickness or strain, in a smaller cell or in a like compound. With steps from PET-MAD, r²SCAN+rVV10 relaxed 1 structure. No larger cell was searched, and no other phase unless this film or a like one fell into it. Every atom was free, with no symmetry. The other functionals' values are single points on that structure and on its crystal's. By our own marks, a film keeps its phase if at most a twentieth of its middle layers' bonds break, as few are new, and as vectors they lie within 0.35 Å of the crystal's on average. A bond that moves by over 1.2 Å counts as broken.", "known_errors": ["r²SCAN+rVV10's bare surface energies, as means over Wulff shapes, against 17 measured on oxides, nearly all by calorimetry on powders: 28% off on average (our mark is 25%), and 7 are too large in size; the changes between them are 79% off (mark 50%), and 37 of 49 go the right way. This missed our marks. The measurements disagree too: monoclinic ZrO2 has 3.45 J/m² by its heat of solution (Radha et al., 2009), and 1.93 by that of adsorbing water (Drazin and Castro, 2015).", "r²SCAN+rVV10's shifts of the outer atoms, against 18 from diffraction on TiO2, Al2O3, MgO and ZnO: 64% off on average (our mark is 40%), and 12 are too large in size; 16 of 18 have the right sign. This missed our marks.", "The crystals' ionisation energies in HSE06, one-shot or self-consistent, against 9 from photoemission on oxides and GaN: 7% off on average (our mark is 10%), and 3 are too large in size; the changes between them are 71% off (mark 50%), and 24 of 27 go the right way. This missed our marks.", "A search with twice the effort, from another seed, found a lower form, by over 0.02 J/m², in 0 of 40 bare films that keep their phase. The largest gain was 0.00 J/m², or 0% of their mean surface energy.", "The records give the forms so found, but a film with no such start may have missed as much.", "In PBEsol, Quantum ESPRESSO's energies for each area differ from VASP's by 1.1% on average, in 82 of our bare films.", "On average over the 348 of our bare HfO2 films that had both, one-shot HSE06 differs from self-consistent HSE06 by 0.3% in the energy for each area, +0.05 eV (+0.6%) in the ionisation energy and +0.13 eV (+2.5%) in the gap.", "Another code, our DFT code, with its own PAW files, puts the polar, antipolar and tetragonal crystals' r²SCAN+rVV10 energies over the monoclinic's within 2.1 meV per cation of VASP's, and within 3.5%."], "thickness_at_the_crystal's_density_nm": 2.28, "r²SCAN+rVV10_phase": "Of the 60 bonds that its middle has as cut, it has broken 0, and it has made 0 new. As vectors they lie 0.02 Å from the crystal's. The coordination there is 5.9. So it keeps its phase.", "energies": {"about": "The film's energy over that of its crystal, for the area of its two faces, so it's their mean.", "surface_energy_J_per_m2": {"r²SCAN+rVV10": 1.743, "r²SCAN": 1.531, "PBEsol": 1.419, "LDA": 1.624, "one-shot HSE06": 1.414, "HSE06": 1.411, "spread_as_percent_of_the_main_value": 19}, "the_compound's_usual_phase": "monoclinic (P2₁/c)", "the_film's_energy_over_that_phase's_crystal_meV_per_cation": {"r²SCAN+rVV10": 467.2, "r²SCAN": 397.4, "PBEsol": 415.5, "LDA": 507.8, "one-shot HSE06": 346.7, "HSE06": 346.2}, "its_own_crystal's_part_of_that_meV_per_cation": {"r²SCAN+rVV10": 120.4, "r²SCAN": 92.7, "PBEsol": 133.1, "LDA": 184.9, "one-shot HSE06": 65.4, "HSE06": 65.5}}, "r²SCAN+rVV10_stress": {"about": "The film's stress beyond its crystal's, as the mean of its two faces. It's positive where a face would shrink, and x is along the cell's first axis.", "surface_stress_N_per_m": {"xx": 1.08, "yy": 3.43, "xy": 4.55}}, "levels_eV": {"the_top's_vacuum_over_the_bottom's": {"r²SCAN+rVV10": 0.0, "r²SCAN": 0.0, "PBEsol": 0.0, "LDA": 0.0, "HSE06": 0.0}, "about_the_edges": "Against the vacuum beside each face. The film's own edges are its last filled and first empty levels, wherever in the film they lie. The crystal's edges are those of the bulk, placed by the mean potential at the middle layers' cations, so they leave out surface states and confinement.", "the_film's_own_edges": {"r²SCAN+rVV10": {"top": {"ionisation_energy": 7.3, "electron_affinity": 2.64}, "bottom": {"ionisation_energy": 7.3, "electron_affinity": 2.64}, "gap": 4.66}, "one-shot HSE06": {"top": {"ionisation_energy": 8.08, "electron_affinity": 2.16}, "bottom": {"ionisation_energy": 8.07, "electron_affinity": 2.16}, "gap": 5.91}, "HSE06": {"top": {"ionisation_energy": 8.02, "electron_affinity": 2.22}, "bottom": {"ionisation_energy": 8.02, "electron_affinity": 2.22}, "gap": 5.8}}, "the_crystal's_edges": {"r²SCAN+rVV10": {"top": {"ionisation_energy": 7.82, "electron_affinity": 2.43}, "bottom": {"ionisation_energy": 7.81, "electron_affinity": 2.43}, "gap": 5.38}, "one-shot HSE06": {"top": {"ionisation_energy": 8.56, "electron_affinity": 1.96}, "bottom": {"ionisation_energy": 8.56, "electron_affinity": 1.96}, "gap": 6.6}, "HSE06": {"top": {"ionisation_energy": 8.53, "electron_affinity": 2.04}, "bottom": {"ionisation_energy": 8.53, "electron_affinity": 2.04}, "gap": 6.49}}}, "r²SCAN+rVV10_structure": {"about": "Coordinations are Hoppe's effective ones, with their weighted bond lengths. An anion's charge is Bader's, with its hydrogens'. A face's anions are those down to 1.2 Å under its outer layer of cations. As cut, each layer has cations at more than one height, and the spacings are between the layers' mean heights, not between single planes.", "space_group_within_0.05_A": "P2/c", "its_cut_leaves_two_like_faces": true, "the_crystal": {"coordination": 5.9, "bond_A": 2.081, "bader_charge_e": 2.67, "anions": ["8 O on 3 cations at 2.09 Å, -1.33 e"]}, "layers_of_cations_from_the_top": {"coordination": [4.8, 5.8, 5.9, 5.9, 5.9, 5.9, 5.8, 4.8], "bond_A": [2.037, 2.08, 2.081, 2.081, 2.081, 2.081, 2.08, 2.037], "bader_charge_e": [2.59, 2.66, 2.66, 2.66, 2.66, 2.66, 2.66, 2.59]}, "spacings_between_them_A": [2.796, 2.843, 2.85, 2.852, 2.85, 2.843, 2.796], "their_changes_from_the_crystal's_percent": [-2.0, -0.4, -0.2, -0.1, -0.2, -0.4, -2.0], "each_face's_anions_and_any_foreign_ones_inside": {"top": ["2 O on 2 cations at 2.01 Å, -1.28 e", "2 O on 3 cations at 2.07 Å, -1.31 e"], "bottom": ["2 O on 2 cations at 2.01 Å, -1.28 e", "2 O on 3 cations at 2.07 Å, -1.31 e"]}, "cell_A": [[4.899, 0.0, 0.0], [0.0, 5.204, 0.0], [0.0, 0.0, 35.6]], "fractional_positions": {"O": "0.7543 0.9701 0.8031; 0.2461 0.5295 0.8031; 0.7308 0.4389 0.7552; 0.2698 0.0607 0.7552; 0.7302 0.9315 0.7240; 0.2704 0.5682 0.7240; 0.7739 0.4257 0.6764; 0.2267 0.0739 0.6764; 0.7731 0.9248 0.6437; 0.2275 0.5749 0.6437; 0.7265 0.4241 0.5967; 0.2742 0.0755 0.5967; 0.7269 0.9238 0.5635; 0.2737 0.5758 0.5635; 0.2267 0.0759 0.5167; 0.7740 0.4237 0.5167; 0.7740 0.9237 0.4833; 0.2267 0.5759 0.4833; 0.7270 0.4239 0.4365; 0.2738 0.0758 0.4365; 0.7265 0.9241 0.4033; 0.2743 0.5756 0.4033; 0.7732 0.4248 0.3563; 0.2276 0.0749 0.3563; 0.2268 0.5740 0.3236; 0.7740 0.9258 0.3236; 0.2704 0.0682 0.2760; 0.7303 0.4316 0.2760; 0.2699 0.5608 0.2448; 0.7308 0.9390 0.2448; 0.2462 0.0296 0.1969; 0.7544 0.4702 0.1969", "Hf": "0.0002 0.2498 0.7847; 0.5003 0.7498 0.7722; 0.5003 0.2498 0.7101; 0.0003 0.7498 0.6898; 0.0003 0.2498 0.6311; 0.5003 0.7498 0.6091; 0.5003 0.2498 0.5513; 0.0003 0.7498 0.5288; 0.0004 0.2498 0.4711; 0.5004 0.7498 0.4487; 0.5004 0.2499 0.3909; 0.0004 0.7499 0.3689; 0.0003 0.2499 0.3102; 0.5003 0.7499 0.2899; 0.5003 0.2499 0.2278; 0.0003 0.7498 0.2153"}}, "run_times": ["a crystal's r²SCAN+rVV10 relaxation in VASP, with steps from PET-MAD, 2 runs (12 atoms): 415 to 473 s each on 16 vCPUs (AMD EPYC).", "a search of the faces with the learned potential PET-MAD, 2 runs (48 atoms): 141 to 207 s each on 16 vCPUs (Intel Xeon).", "a film's r²SCAN+rVV10 relaxation in VASP, with steps from PET-MAD (48 atoms): 807 s on 16 vCPUs (AMD EPYC).", "relaxations with the learned potential PET-MAD (48 atoms): 67 s on 8 vCPUs (AMD EPYC).", "a film's single points in VASP, in r²SCAN+rVV10, r²SCAN, PBEsol and the LDA, with Bader's charges by critic2 (48 atoms): 847 s on 16 vCPUs (AMD EPYC).", "a film's one-shot HSE06 single point in VASP, after one in r²SCAN+rVV10 (48 atoms): 635 s on 16 vCPUs (AMD EPYC).", "a film's HSE06 single point in VASP, after one in r²SCAN+rVV10 (48 atoms): 3,839 s on 32 vCPUs (Intel Xeon).", "a crystal's single points in VASP, in r²SCAN+rVV10, r²SCAN, PBEsol and the LDA, with Bader's charges by critic2 (12 atoms): 131 s on 8 vCPUs (Intel Xeon).", "a crystal's one-shot HSE06 single point in VASP, after one in r²SCAN+rVV10, 3 runs (12 atoms): 96 to 192 s each on 8 vCPUs (AMD EPYC).", "a crystal's HSE06 single point in VASP, after one in r²SCAN+rVV10 (12 atoms): 729 s on 16 vCPUs (AMD EPYC).", "a crystal's single points in VASP, in r²SCAN+rVV10, r²SCAN, PBEsol and the LDA, with Bader's charges by critic2, 2 runs (12 atoms): 176 to 228 s each on 16 vCPUs (AMD EPYC).", "a crystal's HSE06 single point in VASP, after one in r²SCAN+rVV10, 2 runs (12 atoms): 583 to 905 s each on 32 vCPUs (AMD EPYC)."]}